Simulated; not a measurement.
{"formula": "Zn3InAlSe6", "space_group": "R3", "property": "second-order optical susceptibility", "method": {"name": "r²SCAN perturbation theory to third order, for the electrons at low frequency with the ions held, on the structure from r²SCAN+rVV10", "program": "The DFT code, with our own scripts for the figures over directions", "known_error": "In our tests on 17 crystals with gaps over 1.5 eV in r²SCAN, a main entry was typically 15% from the one measured with infrared light and at worst 3 times it, in NaNO₂, and small entries were far rougher."}, "notes": ["The response has local fields but no excitons, and keeps r²SCAN's own gap, which is about 1.9 eV on its k-mesh, though a mesh can miss the band edges.", "d is half of χ⁽²⁾, in Voigt's notation with x along a and z along c. Symmetry, and Kleinman's at low frequency, gives the entries that aren't listed, and all change sign in the inverted crystal.", "A powder's d is Kurtz and Perry's root mean square over orientations, which ignores phase matching. The largest d is a size, without its sign.", "The remaining notes are on the crystal's structure and ground state.", "The gap in r²SCAN+rVV10 is typically 20 to 30% too narrow, by our tests."], "structure": {"cell": {"a": 6.89, "c": 19.522}, "sites": [["Zn", "9b", 0.0061, 0.3109, 0], ["In", "3a", 0, 0, 0.5004], ["Al", "3a", 0, 0, 0.1647], ["Se", "3a", 0, 0, 0.2904], ["Se", "3a", 0, 0, 0.6331], ["Se", "3a", 0, 0, 0.9451], ["Se", "9b", 0.0075, 0.3601, 0.4586]], "relaxed_in": "r²SCAN+rVV10", "starting_structure": "a calculated one, made by putting other elements into a structure from the Materials Project or the Crystallography Open Database and relaxing it with the learned potential PET-OMat"}, "values": {"powder_d_pm_per_V": 12.8, "largest_d_with_pump_and_harmonic_polarised_alike_pm_per_V": 25.3, "light_polarised_for_that_d": "along c", "d_pm_per_V": {"d33": 25.3, "d31": -10.0, "d22": -5.37, "d11": 1.17}, "refractive_indices_for_light_polarised": {"across c": 2.489, "along c": 2.521}, "miller_ratio_pm_per_V": 0.089}, "ground_state": {"method": "r²SCAN+rVV10", "program": "dft", "energy_above_hull_meV_per_atom": 20, "magnetic_order": "none"}, "notes_on_the_results": {"notes": ["Miller's ratio is the powder's d over the cube of the mean linear susceptibility. The run bounds its own numerical error at 0.09 pm/V in an entry of d."]}, "run_times": {"this_property": ["r²SCAN DFPT Raman tensors and χ⁽²⁾ with their ground state (11 atoms, 4×4×4 k-mesh, 7×7×7 k-mesh for the density and further k-points of its own for the field's response): 5.8 min on 16 vCPUs (AMD EPYC)."]}}